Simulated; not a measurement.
{"material": "amorphous As₄₂Se₅₈", "family": "infrared chalcogenide glasses", "design": {"base": "As", "second": "Se", "second_percent": 58, "third": null, "third_percent": 0, "fourth": null, "fourth_percent": 0}, "nominal_atomic_percent": {"As": 42.0, "Se": 58.0}, "method": "One cell of this glass, which learned potentials quenched from the melt and DFT then relaxed. One cell's values scatter about the glass's. The melts were cooled under a load, which was chosen to bring six trial glasses near their measured densities. So fast a quench leaves more disorder than a real glass has, and the composition may really crystallise or unmix. VASP then calculated the cells in r²SCAN+rVV10 at one k-point, without spin. A cell counts as relaxed if no force is over 0.15 eV/Å. A learned potential proposes how the ions follow a strain or a field, and directions in which it slides are pinned. That can leave one cell's modulus a fifth too high. The moduli are Voigt's averages, an upper bound. Neighbours are counted within 0.4 Å of the sum of their covalent radii but not across four-membered rings, and their means are over the atoms. The mean bond length averages each kind of bond's median. The formation energy is from the elements' crystals and molecules, whose runs had their own cutoff and k-meshes, with no correction. The electrons' responses are plain r²SCAN's. The spectrum is of independent electrons on a finer mesh, with the empty bands raised by HSE06's shift. Tauc's line is fitted where α is 100,000 to 400,000 per cm. The index is at 1550 nm, from that spectrum alone. The index leaves out the defects' absorption, below the Tauc gap or under 0.25 eV in r²SCAN. A nearly gapless cell's index can be a fifth from the others'.", "check_against_measurements": {"summary": "Against measurements on chalcogenide films and glasses, this method's mean error, and its root-mean-square error in a change, were: density 3% low and 4% (32 cases, and 1 with no value); Young's modulus 14% low and 20% (32 cases); index 7% high and 11% (18 cases); dielectric constant κ 4% high and 24% (8 cases, and 2 with no value); Tauc gap 22% low and 29% (27 cases). Over amorphous materials of all sorts, they were 1% high and 2% for 50 bond lengths, and 1% high and 13% for 53 coordination numbers. Between like materials the Tauc gap did no better than predicting no change. There were too few cases to judge dielectric constant κ. No formation energy or thermal conductivity was compared.", "properties": {"density": {"bar": "met", "least_change_taken_as_resolved": "10%"}, "Young's modulus": {"bar": "missed, with an error in a change of 20%, against a bar of 13% and 44% for predicting no change", "least_change_taken_as_resolved": "22%"}, "refractive index": {"bar": "missed, with an error in a change of 11%, against a bar of 3.5% and 22% for predicting no change", "least_change_taken_as_resolved": "13%"}, "mean bond length": {"bar": "missed, with an error in a change of 2.7% among films, against a bar of 2% and 22% for predicting no change", "least_change_taken_as_resolved": "4%"}, "mean coordination number": {"bar": "missed, with an error in a change of 13% (15% among films), against a bar of 10% and 69% for predicting no change", "least_change_taken_as_resolved": "17%"}}, "failed": {"Tauc gap, between like materials": "an error in a change of 29%, against a bar of 9% and 24% for predicting no change"}}, "atoms_in_the_cell": {"As": 42, "Se": 58}, "density_g_per_cm3": 4.388, "youngs_modulus_gpa": 15.033, "mean_coordination": 2.42, "mean_bond_length_angstrom": 2.428, "formation_energy_ev_per_atom": -0.039, "static_dielectric_constant": 9.673, "refractive_index": 2.793, "tauc_gap_ev": 1.607, "bulk_modulus_gpa": 13.285, "shear_modulus_gpa": 5.732, "electronic_dielectric_constant": 7.49, "hse06_gap_between_levels_at_gamma_ev": 1.826, "failures": [], "structure_from_the_learned_potential": {"cubic_cell_side_angstrom": 14.301, "positions_angstrom": {"As": [[0.697, 5.648, 2.352], [3.438, 3.803, 0.259], [1.202, 9.665, 11.321], [1.094, 10.333, 1.161], [11.649, 2.916, 5.294], [8.955, 13.038, 10.222], [1.659, 14.15, 5.201], [3.723, 1.822, 10.5], [12.729, 8.243, 5.836], [5.966, 3.498, 2.244], [11.936, 2.324, 7.734], [0.258, 1.364, 10.509], [2.121, 12.365, 8.754], [1.859, 9.182, 6.817], [13.133, 13.746, 12.843], [5.121, 3.846, 9.79], [10.499, 1.353, 1.315], [13.612, 4.452, 5.574], [12.976, 12.796, 1.927], [12.397, 6.525, 10.112], [10.896, 13.436, 7.317], [9.256, 8.126, 10.22], [3.123, 11.041, 4.331], [7.615, 1.681, 9.162], [12.718, 5.751, 13.741], [6.095, 12.368, 4.687], [3.483, 5.296, 6.105], [6.315, 6.765, 4.441], [6.159, 8.687, 10.968], [0.688, 8.077, 0.189], [9.153, 13.744, 4.082], [8.179, 13.706, 13.696], [3.586, 6.998, 9.718], [4.32, 12.012, 0.906], [5.332, 12.108, 11.909], [9.803, 10.246, 6.438], [6.942, 4.819, 7.341], [10.133, 8.23, 0.928], [4.583, 0.634, 7.243], [9.569, 8.622, 4.53], [10.166, 5.98, 1.921], [7.194, 9.086, 3.922]], "Se": [[1.76, 7.298, 11.268], [10.895, 11.984, 9.234], [0.918, 13.617, 11.606], [11.852, 6.061, 5.286], [1.879, 2.945, 11.504], [10.077, 5.884, 10.216], [1.631, 9.16, 4.433], [12.339, 8.526, 11.53], [12.688, 1.674, 12.0], [8.07, 7.095, 1.499], [13.063, 0.174, 7.624], [8.041, 8.054, 12.321], [5.77, 1.216, 1.482], [4.592, 5.537, 11.371], [10.576, 9.784, 2.698], [13.762, 3.868, 7.948], [2.682, 1.639, 8.292], [7.181, 7.821, 8.964], [13.557, 7.593, 2.105], [6.38, 10.258, 5.863], [8.239, 5.956, 5.643], [1.793, 12.733, 3.233], [3.847, 1.44, 0.08], [13.976, 0.245, 0.659], [7.198, 3.296, 10.886], [14.004, 4.153, 0.727], [3.814, 0.848, 4.961], [0.713, 1.708, 3.995], [4.799, 7.321, 6.274], [8.521, 3.009, 7.335], [2.407, 11.443, 13.785], [11.489, 11.788, 5.616], [4.289, 12.548, 7.694], [3.623, 3.905, 2.69], [2.606, 5.198, 8.382], [13.532, 9.826, 9.943], [2.989, 10.417, 9.901], [9.753, 1.043, 10.003], [0.612, 11.243, 7.202], [6.078, 10.939, 13.896], [9.228, 1.583, 13.586], [9.759, 12.409, 12.369], [7.527, 13.884, 5.932], [5.278, 3.679, 5.995], [5.723, 4.598, 0.111], [6.527, 14.231, 12.025], [7.712, 12.198, 2.904], [11.234, 8.745, 7.661], [0.265, 7.41, 7.152], [12.713, 1.197, 4.027], [6.646, 10.947, 10.262], [13.198, 10.946, 0.344], [10.606, 13.201, 1.409], [10.453, 4.912, 14.071], [4.236, 10.117, 2.384], [2.476, 6.822, 1.203], [13.203, 4.788, 11.593], [8.763, 1.607, 3.021]]}}, "structure_relaxed_by_dft": {"cubic_cell_side_angstrom": 14.3, "positions_angstrom": {"As": [[0.791, 5.674, 2.356], [3.401, 3.77, 0.209], [1.172, 9.677, 11.262], [1.075, 10.308, 1.125], [11.694, 2.992, 5.235], [8.934, 13.068, 10.193], [1.651, 14.225, 5.137], [3.66, 1.75, 10.561], [12.799, 8.25, 5.813], [5.946, 3.467, 2.189], [11.925, 2.265, 7.681], [0.174, 1.394, 10.574], [2.136, 12.366, 8.813], [1.9, 9.215, 6.804], [13.063, 13.741, 12.938], [5.086, 3.752, 9.818], [10.55, 1.333, 1.323], [13.698, 4.436, 5.587], [12.944, 12.739, 2.019], [12.411, 6.576, 10.173], [10.895, 13.41, 7.248], [9.264, 8.225, 10.252], [3.105, 11.131, 4.331], [7.688, 1.709, 9.181], [12.641, 5.666, 13.808], [6.06, 12.38, 4.672], [3.524, 5.312, 6.047], [6.392, 6.75, 4.49], [6.104, 8.721, 10.939], [0.595, 8.072, 0.174], [9.135, 13.719, 4.065], [8.215, 13.637, 13.692], [3.574, 6.978, 9.674], [4.29, 12.037, 0.887], [5.311, 12.19, 11.911], [9.804, 10.161, 6.438], [6.961, 4.805, 7.398], [10.205, 8.122, 0.938], [4.536, 0.659, 7.304], [9.598, 8.564, 4.503], [10.101, 5.885, 1.989], [7.217, 9.069, 3.918]], "Se": [[1.746, 7.298, 11.214], [10.812, 11.932, 9.144], [0.798, 13.598, 11.621], [11.949, 6.046, 5.212], [1.851, 2.941, 11.54], [10.082, 5.969, 10.322], [1.575, 9.266, 4.435], [12.356, 8.607, 11.53], [12.638, 1.683, 12.105], [8.088, 7.122, 1.462], [13.081, 0.132, 7.49], [7.982, 8.18, 12.327], [5.68, 1.164, 1.492], [4.623, 5.528, 11.326], [10.643, 9.731, 2.689], [13.727, 3.826, 7.973], [2.597, 1.596, 8.348], [7.219, 7.896, 8.958], [13.58, 7.563, 2.166], [6.458, 10.263, 5.863], [8.302, 6.066, 5.818], [1.842, 12.82, 3.152], [3.755, 1.376, 0.099], [13.975, 0.188, 0.755], [7.203, 3.323, 10.892], [14.041, 4.13, 0.773], [3.821, 0.921, 5.016], [0.719, 1.789, 3.914], [4.791, 7.369, 6.225], [8.592, 3.056, 7.357], [2.461, 11.281, 13.727], [11.474, 11.701, 5.596], [4.27, 12.562, 7.675], [3.607, 3.928, 2.66], [2.626, 5.199, 8.335], [13.517, 9.857, 9.862], [3.033, 10.42, 9.918], [9.801, 1.05, 10.058], [0.599, 11.229, 7.297], [6.062, 10.986, 13.877], [9.272, 1.518, 13.598], [9.741, 12.331, 12.312], [7.46, 13.913, 5.905], [5.355, 3.729, 5.929], [5.702, 4.51, 0.017], [6.549, 14.283, 12.084], [7.644, 12.248, 2.851], [11.24, 8.624, 7.618], [0.334, 7.402, 7.101], [12.725, 1.276, 3.922], [6.591, 10.994, 10.244], [13.174, 10.966, 0.347], [10.567, 13.171, 1.47], [10.444, 4.694, 14.185], [4.315, 10.21, 2.439], [2.481, 6.883, 1.108], [13.202, 4.805, 11.64], [8.828, 1.618, 3.055]]}}, "run_times": ["melt and quench on a learned NEP in LAMMPS, and an anneal on PET-MAD-S 1.6, 6 runs (100 atoms): 888 to 1,124 s each on 4 vCPUs (AMD EPYC).", "r²SCAN+rVV10 relaxation in VASP, 6 runs (100 atoms): 421 to 1,411 s each on 16 vCPUs (AMD EPYC, Intel Xeon).", "r²SCAN response to a field in VASP, 3 runs (100 atoms): 1,342 to 3,246 s each on 16 vCPUs (AMD EPYC).", "r²SCAN+rVV10 force constants in VASP, 3 runs (100 atoms): 529 to 800 s each on 16 vCPUs (AMD EPYC).", "r²SCAN+rVV10 elastic constants in VASP, 6 runs (100 atoms): 658 to 984 s each on 16 vCPUs (AMD EPYC, Intel Xeon).", "HSE06 levels in VASP, 4 runs (100 atoms): 150 to 220 s each on 16 vCPUs (AMD EPYC).", "r²SCAN optical spectrum in VASP, 4 runs (100 atoms): 362 to 926 s each on 16 vCPUs (AMD EPYC, Intel Xeon).", "r²SCAN response to a field in VASP, with no result: 5,145 s on 16 vCPUs (AMD EPYC)."]}